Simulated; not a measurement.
{"formula": "SrSnVF6", "space_group": "P-31c", "property": "magnetic ordering temperature, exchange couplings and magnons", "method": {"name": "r²SCAN+U (U = 1 eV on V) fit to collinear orders' energies, with a classical Monte Carlo", "program": "The DFT code and UppASD 6.0.2", "known_error": "On oxides and fluorides with a U it was mostly too low, and came within a quarter of the measured ordering temperature for 7 of 9 in our first test but only 1 of 11 in a second, where it gave 0.1 to 2 times the measured one, and it was far too high for a ferromagnetic iodide."}, "notes": ["These values belong to the calculated collinear order, which may well not be the real one, and another order would have others.", "The couplings are from the energies of collinear orders, with the relaxed crystal held. 11 runs were made, in cells of up to 36 atoms. The k-meshes have 24 to 48 points.", "The Curie–Weiss temperature is much rougher than an ordering temperature, and can have the wrong sign where couplings compete.", "A coupling's neighbours are the number of such pairs that an atom of its first site has, on average.", "With the same couplings, quantum spins S would have mean-field and Curie–Weiss temperatures (S + 1)/S times as large as these classical ones.", "With a U the couplings and magnons may still be too strong. Classical spins order too low, which can hide that in the temperature.", "The values leave out spin–orbit coupling.", "The remaining notes are on the crystal's structure and ground state.", "In our tests on five chlorides and bromides, the gap in r²SCAN with a U was up to 1.5 eV too narrow. We have tested no fluoride, whose gap may be several eV too narrow.", "r²SCAN+U can choose the wrong magnetic order, or give one to a crystal that really has none."], "caution": "The crystal's structure or ground state is in some doubt; see the notes after the results.", "values": {"curie_temperature_K": 0.57, "mean_field_temperature_K": 0.68, "curie_weiss_temperature_K": 0.68, "model_keeps_the_order": true, "magnon_bandwidth_meV": 0.22, "spin_wave_stiffness_meV_Å2": 1.2, "exchange_stiffness_pJ_per_m": 0.01, "mean_spins_with_what_they_induce_μB": {"V": 3.0}, "chief_couplings": [{"pair": "V–V", "distance_Å": 5.74, "neighbours": 6, "J_meV": 0.0}, {"pair": "V–V", "distance_Å": 6.03, "neighbours": 6, "J_meV": 0.01}, {"pair": "V–V", "distance_Å": 8.32, "neighbours": 6, "J_meV": 0.02}, {"pair": "V–V", "distance_Å": 9.13, "neighbours": 2, "J_meV": 0.0}]}, "structure": {"cell": {"a": 6.027, "c": 9.13}, "sites": [["Sr", "2c", "1/3", "2/3", 0.25], ["Sn", "2b", 0, 0, 0], ["V", "2d", "2/3", "1/3", 0.25], ["F", "12i", 0.0412, 0.3671, 0.6297]], "relaxed_in": "r²SCAN+U (U = 1 eV on V)", "starting_structure": "a calculated one from the Alexandria database"}, "ground_state": {"method": "r²SCAN+U", "program": "dft", "energy_above_hull_meV_per_atom": 162, "magnetic_order": "ferromagnetic", "kind_of_order_is_decided_in_this_method": false}, "notes_on_the_results": {"notes": ["They are fitted to E = −Σ J e·e over pairs of unit vectors, so a positive J favours parallel spins. There are 4 couplings, out to 9.1 Å, which take in those of longer bonds. The fit misses the energies by 0.00 meV per spin, where those energies span 0.16 meV per spin.", "All of one atom's couplings add up to: V +0.18 meV.", "In the model this order is stable against every small turn, so no spiral, canting or other order lies lower.", "The magnons are from linear spin-wave theory without anisotropy. Their stiffness is the geometric mean of three principal values that run from 0.87 to 1.3 meV Å².", "The remaining notes are on the crystal's structure and ground state.", "The magnetic order is undecided, since the lowest states are too close to rank with confidence."]}, "run_times": {"this_property": ["r²SCAN+U single point, 2 runs (18 atoms, 48 k-points, spin-polarised): 13 to 20 s each on 4 vCPUs (AMD EPYC).", "r²SCAN+U single point, 9 runs (36 atoms, spin-polarised): from 12 s (32 k-points) to 26 s (24 k-points) on 16 vCPUs (AMD EPYC), summing to 2.4 min.", "UppASD, classical Heisenberg Monte Carlo temperature scan with the model's ground state and spin waves (2 spins and 20 couplings per cell, supercells of some thousands of spins): 36 s on 16 vCPUs (AMD EPYC).", "Together these used 51 vCPU-minutes."]}}